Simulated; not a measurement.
{"formula": "Li2SeO4·H2O", "space_group": "P2_1", "property": "phonon spectrum", "method": {"name": "harmonic phonons by finite displacements in r²SCAN", "program": "The DFT code for the forces and phonopy 4.13 for the dynamical matrices, with our own scripts for the force constants, their interpolation and the sums", "known_error": "In our tests of r²SCAN on insulators without moments, the highest optical frequency at Γ, without any longitudinal shift, was typically 1.3% from the measured one (91 crystals) and the entropy at 298 K 1.2% (62), with nine in ten within about 6 and 4%, but one soft polar mode was 30% too low. Those tests had phonopy's usual interpolation, and not this one, which hasn't been tested against measurement. It's least sure for the softest sound waves, which it can make too stiff or too soft, and so for the displacements, above all in layers, chains or molecules."}, "notes": ["The force constants are from frozen waves at 8 distinct wavevectors, on a superlattice that is at least 9 Å across.", "The LO–TO splitting is from Born charges and ε∞ found by perturbation theory with r²SCAN.", "The optical frequencies at Γ are without the shift of the longitudinal modes.", "On a superlattice under 10 Å across the displacements may be off by 5% or more, since it has few of the long waves on which they rest.", "The sums over the modes are given whether or not the crystal survives to each temperature, and leave out anharmonicity and thermal expansion.", "An instability between the calculated wavevectors could be missed, as could a weak one to a uniform strain.", "The Debye temperature is that of a Debye spectrum with the same mean frequency, and can lie far from the usual one, which rests on the sound waves.", "Wavevectors q are in the reciprocal axes of the conventional cell.", "The remaining notes are on the crystal's structure and ground state.", "The gap in r²SCAN is typically 20 to 30% too narrow, by our tests."], "values": {"has_imaginary_modes": false, "highest_frequency_cm-1": 3655, "optical_frequencies_at_gamma_cm-1": [63, 79, 83, 111, 120, 126, 134, 139, 143, 170, 188, 202, 210, 237, 251, 295, 308, 313, 320, 334, 349, 359, 379, 385, 387, 425, 425, 439, 442, 446, 454, 458, 482, 492, 498, 501, 514, 520, 540, 643, 670, 701, 794, 851, 857, 866, 867, 874, 896, 905, 918, 1675, 1680, 3486, 3572, 3637, 3653], "highest_longitudinal_frequency_at_gamma_cm-1": 3654, "frequencies_at_zone_boundary_cm-1": {"q = (1/2, 0, 0)": [41, 55, 76, 77, 83, 94, 102, 107, 116, 128, 144, 157, 169, 184, 196, 206, 231, 249, 294, 312, 317, 323, 341, 352, 368, 373, 374, 392, 396, 422, 443, 463, 463, 470, 474, 487, 493, 499, 503, 514, 534, 548, 644, 674, 705, 788, 853, 855, 866, 871, 882, 914, 915, 958, 1675, 1683, 3486, 3571, 3638, 3655], "q = (0, 0, 1/2)": [45, 54, 60, 62, 77, 81, 94, 100, 123, 135, 145, 146, 161, 184, 212, 228, 230, 239, 297, 310, 318, 320, 337, 345, 355, 372, 380, 405, 426, 432, 434, 443, 451, 463, 466, 477, 489, 496, 505, 525, 549, 551, 657, 670, 701, 796, 853, 855, 870, 871, 897, 902, 918, 927, 1676, 1680, 3486, 3577, 3646, 3654], "q = (1/2, 0, 1/2)": [55, 58, 65, 68, 69, 101, 105, 109, 120, 129, 130, 149, 180, 188, 204, 218, 228, 236, 292, 307, 325, 326, 330, 359, 365, 372, 379, 386, 396, 429, 435, 457, 462, 477, 483, 489, 490, 505, 507, 521, 528, 538, 642, 678, 705, 791, 853, 855, 872, 873, 877, 888, 935, 953, 1676, 1681, 3486, 3571, 3643, 3653], "q = (0, 1/2, 0)": [61, 61, 83, 83, 96, 96, 113, 113, 122, 122, 145, 145, 168, 168, 186, 186, 202, 202, 308, 308, 336, 336, 344, 344, 378, 378, 387, 387, 422, 422, 440, 440, 457, 457, 470, 470, 508, 508, 524, 524, 543, 543, 659, 659, 757, 757, 864, 864, 884, 884, 894, 894, 907, 907, 1684, 1684, 3538, 3538, 3646, 3646], "q = (0, 1/2, 1/2)": [62, 62, 76, 76, 96, 96, 111, 111, 128, 128, 146, 146, 166, 166, 189, 189, 203, 203, 312, 312, 325, 325, 342, 342, 372, 372, 396, 396, 431, 431, 442, 442, 452, 452, 464, 464, 500, 500, 530, 530, 546, 546, 661, 661, 758, 758, 864, 864, 877, 877, 893, 893, 913, 913, 1682, 1682, 3537, 3537, 3647, 3647], "q = (1/2, 1/2, 1/2)": [70, 70, 90, 90, 104, 104, 110, 110, 119, 119, 146, 146, 164, 164, 181, 181, 204, 204, 314, 314, 325, 325, 333, 333, 373, 373, 395, 395, 427, 427, 447, 447, 464, 464, 480, 480, 498, 498, 520, 520, 536, 536, 668, 668, 745, 745, 865, 865, 879, 879, 900, 900, 920, 920, 1681, 1681, 3536, 3536, 3646, 3646], "q = (1/2, 1/2, 0)": [76, 76, 88, 88, 101, 101, 109, 109, 127, 127, 144, 144, 160, 160, 183, 183, 204, 204, 311, 311, 326, 326, 339, 339, 363, 363, 407, 407, 418, 418, 448, 448, 467, 467, 482, 482, 499, 499, 518, 518, 535, 535, 665, 665, 745, 745, 864, 864, 883, 883, 891, 891, 925, 925, 1682, 1682, 3536, 3536, 3646, 3646]}, "dispersion_cm-1": {"(ζ, 0, 0)": {"ζ = 0": [0, 0, 0, 63, 80, 83, 112, 120, 126, 135, 139, 144, 170, 189, 201, 210, 239, 256, 295, 308, 315, 320, 337, 349, 360, 381, 385, 387, 425, 426, 439, 442, 450, 458, 474, 488, 492, 501, 511, 520, 536, 551, 647, 670, 701, 805, 851, 858, 867, 867, 881, 896, 918, 961, 1675, 1683, 3486, 3573, 3638, 3653], "ζ = 1/4*": [30, 38, 58, 75, 76, 91, 107, 112, 115, 129, 148, 153, 163, 189, 200, 209, 234, 252, 294, 314, 315, 320, 342, 348, 365, 369, 382, 396, 408, 423, 442, 448, 458, 467, 480, 485, 491, 500, 503, 518, 538, 550, 646, 672, 703, 796, 852, 856, 866, 869, 882, 902, 919, 959, 1675, 1683, 3486, 3572, 3638, 3654], "ζ = 1/2": [41, 55, 76, 77, 83, 94, 102, 107, 116, 128, 144, 157, 169, 184, 196, 206, 231, 249, 294, 312, 317, 323, 341, 352, 368, 373, 374, 392, 396, 422, 443, 463, 463, 470, 474, 487, 493, 499, 503, 514, 534, 548, 644, 674, 705, 788, 853, 855, 866, 871, 882, 914, 915, 958, 1675, 1683, 3486, 3571, 3638, 3655]}, "(0, ζ, 0)": {"ζ = 0": [0, 0, 0, 71, 79, 83, 111, 120, 128, 134, 140, 143, 170, 188, 203, 210, 237, 251, 304, 311, 313, 321, 334, 349, 359, 379, 386, 397, 425, 432, 439, 444, 446, 454, 462, 482, 496, 498, 514, 516, 540, 549, 643, 670, 721, 794, 857, 858, 867, 874, 892, 905, 916, 920, 1680, 1686, 3500, 3572, 3637, 3654], "ζ = 1/4*": [36, 52, 69, 80, 82, 97, 110, 115, 125, 132, 136, 144, 158, 184, 186, 202, 217, 227, 308, 313, 331, 334, 348, 354, 355, 369, 386, 393, 401, 435, 436, 451, 452, 461, 466, 481, 497, 508, 516, 524, 533, 549, 649, 667, 732, 783, 861, 863, 871, 879, 891, 905, 908, 916, 1681, 1686, 3512, 3562, 3640, 3652], "ζ = 1/2": [61, 61, 83, 83, 96, 96, 113, 113, 122, 122, 145, 145, 168, 168, 186, 186, 202, 202, 308, 308, 336, 336, 344, 344, 378, 378, 387, 387, 422, 422, 440, 440, 457, 457, 470, 470, 508, 508, 524, 524, 543, 543, 659, 659, 757, 757, 864, 864, 884, 884, 894, 894, 907, 907, 1684, 1684, 3538, 3538, 3646, 3646]}, "(0, 0, ζ)": {"ζ = 0": [0, 0, 0, 63, 79, 83, 111, 120, 126, 135, 139, 143, 170, 188, 201, 210, 238, 253, 295, 308, 320, 320, 334, 349, 359, 381, 385, 387, 425, 426, 442, 443, 451, 454, 458, 482, 492, 501, 513, 520, 535, 561, 658, 670, 701, 796, 851, 857, 867, 874, 896, 904, 918, 925, 1675, 1681, 3486, 3577, 3646, 3653], "ζ = 1/4*": [27, 32, 41, 69, 73, 82, 104, 110, 127, 135, 141, 146, 165, 184, 211, 212, 238, 246, 296, 311, 314, 323, 336, 351, 353, 372, 383, 400, 425, 427, 439, 444, 452, 458, 461, 480, 494, 497, 507, 525, 539, 558, 658, 670, 701, 796, 852, 857, 868, 873, 896, 903, 918, 926, 1676, 1680, 3486, 3577, 3646, 3653], "ζ = 1/2": [45, 54, 60, 62, 77, 81, 94, 100, 123, 135, 145, 146, 161, 184, 212, 228, 230, 239, 297, 310, 318, 320, 337, 345, 355, 372, 380, 405, 426, 432, 434, 443, 451, 463, 466, 477, 489, 496, 505, 525, 549, 551, 657, 670, 701, 796, 853, 855, 870, 871, 897, 902, 918, 927, 1676, 1680, 3486, 3577, 3646, 3654]}}, "density_of_states": {"bin_width_cm-1": 200, "percent_of_modes": [26, 21, 23, 7, 13, 0, 0, 0, 3, 0, 0, 0, 0, 0, 0, 0, 0, 3, 3]}, "mean_frequency_cm-1": 670, "mean_frequency_by_element_cm-1": {"Li": 418, "H": 1684, "Se": 335, "O": 433}, "debye_temperature_of_the_mean_frequency_K": 1286, "widest_gap_cm-1": 1800, "branch_groups": [{"branches": 18, "range_cm-1": [0, 257], "kinetic_energy_percent": {"O": 71, "Se": 19}}, {"branches": 24, "range_cm-1": [292, 563], "kinetic_energy_percent": {"Li": 44, "O": 41}}, {"branches": 2, "range_cm-1": [642, 678], "kinetic_energy_percent": {"H": 86}}, {"branches": 2, "range_cm-1": [701, 805], "kinetic_energy_percent": {"H": 83, "O": 13}}, {"branches": 8, "range_cm-1": [851, 961], "kinetic_energy_percent": {"O": 82, "Se": 15}}, {"branches": 2, "range_cm-1": [1675, 1686], "kinetic_energy_percent": {"H": 93}}, {"branches": 2, "range_cm-1": [3486, 3577], "kinetic_energy_percent": {"H": 95}}, {"branches": 2, "range_cm-1": [3637, 3655], "kinetic_energy_percent": {"H": 94}}], "zero_point_energy_meV_per_atom": 124.7, "vibrational_free_energy_meV_per_atom": {"50 K": 124, "100 K": 123, "200 K": 115, "298 K": 100, "600 K": 26, "1000 K": -121}, "vibrational_entropy_J_per_K_mol_atoms": {"50 K": 1.5, "100 K": 4.7, "200 K": 11.1, "298 K": 16.8, "600 K": 29.6, "1000 K": 40.6}, "isochoric_heat_capacity_J_per_K_mol_atoms": {"50 K": 3.0, "100 K": 6.6, "200 K": 12.3, "298 K": 15.9, "600 K": 20.4, "1000 K": 22.3}, "isochoric_specific_heat_at_298_K_J_per_g_K": 0.907, "mean_on_site_force_constant_N_per_m": {"Li": 77, "H": 278, "Se": 994, "O": 336}, "rms_displacement_along_one_axis_at_298_K_Å": {"Li": 0.13, "H": 0.231, "Se": 0.101, "O": 0.14}, "rms_displacement_along_one_axis_at_0_K_Å": {"Li": 0.084, "H": 0.158, "Se": 0.041, "O": 0.071}, "rms_displacement_by_axis_at_298_K_Å": {"Li": {"a": 0.139, "b": 0.127, "c": 0.127}, "H": {"a": 0.205, "b": 0.266, "c": 0.213}, "Se": {"a": 0.108, "b": 0.099, "c": 0.096}, "O": {"a": 0.144, "b": 0.14, "c": 0.136}}}, "measured": ["Measured: standard entropy 181.8 J/(mol K) for Li2SeO4(H2O) (single crystal, 298.15 K, derived from formation enthalpy and Gibbs energy, uncertainty 19.4, solubility and calorimetry).", "Measured: standard entropy 181.76 J/(mol K) for Li2SeO4(H2O) (298.15 K, derived from Gibbs energy and enthalpy)."], "structure": {"cell": {"a": 5.568, "b": 4.955, "c": 8.501, "beta": 107.4}, "sites": [["Li", "2a", 0.058, 0, 0.3989], ["Li", "2a", 0.1823, 0.4905, 0.0023], ["H", "2a", 0.4462, 0.0901, 0.3113], ["H", "2a", 0.4775, 0.1834, 0.4863], ["Se", "2a", 0.2175, 0.9916, 0.7931], ["O", "2a", 0.0564, 0.8702, 0.6121], ["O", "2a", 0.1089, 0.8613, 0.9366], ["O", "2a", 0.1736, 0.3209, 0.7909], ["O", "2a", 0.4163, 1.0303, 0.4127], ["O", "2a", 0.4862, 0.4131, 0.1726]], "relaxed_in": "r²SCAN", "starting_structure": "a calculated one from the Materials Project"}, "ground_state": {"method": "r²SCAN", "program": "dft", "energy_above_hull_meV_per_atom": 6, "magnetic_order": "none"}, "notes_on_the_results": {"notes": ["For the interpolation, each force constant, apart from the dipoles' part, which is summed by Ewald's method, is shared among its pair's periodic images, with weights that fall as the seventh power of their distance, and the shares are then adjusted to meet Born and Huang's conditions of rotational invariance and zero stress. That leaves the modes at the superlattice's own wavevectors as they were calculated.", "The zone's boundary is listed only where a wave doubles the cell. The softest mode there has 47% of its kinetic energy on Se and 46% on O, and moves the atoms mostly along b. O moves furthest.", "The dispersion's lines are in the reciprocal axes of the conventional cell, and run from Γ up to the wave that doubles the primitive cell. A point with * is interpolated, which is least sure for the lowest branches, and can make a real mode imaginary, or an imaginary one real. At ζ = 0 the longitudinal modes have their shift for that direction. On a superlattice under 10 Å across, a low mode with * can be off by half or more, as one was in our test of HfVGe."]}, "run_times": {"this_property": ["r²SCAN single point, 61 runs (20 atoms, 64 k-points): 17 to 22 s each on 4 vCPUs (AMD EPYC), summing to 20 min.", "r²SCAN single point, 210 runs (40 atoms, 32 k-points): 7 to 20 s each on 16 vCPUs (AMD EPYC), summing to 47 min.", "r²SCAN DFPT permittivity and Born charges with their ground state (20 atoms, 36 k-points, further k-points of its own for the field's response): 14 s on 16 vCPUs (AMD EPYC).", "phonopy, phonon spectrum and thermal properties from given force constants (20 atoms): 7 s on 4 vCPUs (AMD EPYC).", "phonopy, phonon spectrum and thermal properties from given force constants (20 atoms): 38 s on 1 vCPU (Intel Xeon).", "phonopy, phonon density of states from given force constants (20 atoms): 11 s on 1 vCPU (Intel Xeon).", "phonopy, phonon dispersion from given force constants (20 atoms): 1 s on 1 vCPU (Intel Xeon).", "Together these used 14 vCPU-hours."]}}